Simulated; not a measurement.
{"formula": "BaVS3", "space_group": "Cmc2_1", "property": "magnetic ground state among collinear orders", "method": {"name": "r²SCAN", "program": "dft", "known_error": "On insulators without a U in our tests, it told rightly whether a magnet has a net moment or is an antiferromagnet in 124 of 135, missed measured ordered moments by 0.4 μB on average, and gave an order to 9 of 22 that really have none. Its competing phases and elements may have used one too. Put on one zero, their energies agreed within 0.13 meV per atom in nine of ten, but about one magnetic run in fifty ended in another state."}, "notes": ["The moments are spins alone, and a site's is that within a sphere whose radius is about 0.4 of its atom's shortest bond.", "A label such as S1 counts that element's sites, in the structure's order."], "caution": "Some of these results are doubtful; see the notes after them.", "values": {"magnetic_order": "antiferromagnetic", "kind_of_order_is_decided_in_this_method": false, "net_moment_μB_per_formula_unit": 0.0, "site_moments_μB": {"V": [0.89, -0.89], "S1": [0.05, -0.05], "S2": [0.03, -0.03]}, "list_of_orders": [{"order": "the ground state's order (spins opposed in none of the V–V pairs at 3.05 Å, half at 6.69 Å and all at 6.79 Å)", "energy_meV_per_magnetic_atom": -0.6}, {"order": "parallel spins", "energy_meV_per_magnetic_atom": 0}, {"order": "spins opposed in none of the V–V pairs at 3.05 Å, all at 6.69 Å and none at 6.79 Å", "energy_meV_per_magnetic_atom": 2.2}, {"order": "spins opposed in half of the V–V pairs at 3.05 Å, half at 6.69 Å and all at 6.79 Å", "energy_meV_per_magnetic_atom": 15.5}, {"order": "spins opposed in all of the V–V pairs at 3.05 Å, half at 6.69 Å and all at 6.79 Å", "energy_meV_per_magnetic_atom": 26}]}, "structure": {"cell": {"a": 6.791, "b": 11.896, "c": 5.778}, "sites": [["Ba", "4a", 0, 0.1653, 0], ["V", "4a", 0, 0.4595, 0.3005], ["S", "4a", 0, 0.3039, 0.4879], ["S", "8b", 0.2332, 0.4354, 1.0026]], "relaxed_in": "r²SCAN", "starting_structure": "a measured one from the Crystallography Open Database"}, "ground_state": {"method": "r²SCAN", "program": "dft", "energy_above_hull_meV_per_atom": 15}, "notes_on_the_results": {"notes": ["By their coarse meshes of k-points, the list's energies can be several meV off.", "In a separate calculation of its elastic constants at 0 K, a strain lowered the structure's energy, so it came out mechanically unstable. These values are for it undistorted.", "Its volume ends 7% larger than in the measured structure from which it began, which is beyond the usual error.", "The magnetic order is undecided, since the lowest states are too close to rank with confidence. One of them has a net moment of 1.0 μB per formula unit, and the values are for another. Spins are parallel out to 5.78 Å, and opposed in half of the V–V pairs at 6.69 Å and in all at 6.79 Å. The spins form alternating (110) layers, 5.9 Å apart.", "This is the lowest state found from ten collinear starts. The list's distances and energies, per V, are from rougher runs with fewer k-points, on the structure relaxed from parallel spins. With the full k-points, and relaxed only where that promised a gain, this state lies 0.6 meV per V below parallel spins. Relaxing this order promised next to no gain, so its structure is the one to which the parallel start relaxed. The gap depends on the order: in r²SCAN and on the same k-points, another state, with a net moment of 1.0 μB per formula unit, has a gap that is 0.05 eV narrower. The list leaves out further states, from +18.1 up.", "Without a U, the gap in r²SCAN of a compound with moments on an open d shell can be several times too narrow."]}}